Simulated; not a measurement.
{"formula": "Li3AmSb2", "space_group": "P-3m1", "property": "magnetic ground state among collinear orders", "method": {"name": "r²SCAN", "program": "dft", "known_error": "On compounds of Ce, Yb and the actinides in our tests, it told rightly whether a magnet has a net moment or is an antiferromagnet in 29 of 41, and gave moments to 30 of 43 that have no magnetic order."}, "notes": ["The moments are spins alone, and a site's is that within a sphere whose radius is about 0.4 of its atom's shortest bond.", "The values with spin–orbit coupling rest on a further run, with no atom moved and the spins started along c. All the others leave it out.", "Nearly all the compounds of Am from which the hull is built are copies of like elements' compounds, so a missing competing phase is likelier than usual.", "A partly filled 5f shell has several states in r²SCAN, and a calculation can end in one that is up to 0.1 eV per atom above the lowest, with another gap and another ranking of the magnetic orders. In our tests, r²SCAN's volumes for metals with moments on americium ran from 4 to 15% too large. In our tests against measurement, r²SCAN bound trivalent americium too weakly, by about 0.8 eV for each Am atom, and tetravalent by 0.4. So it can make americium divalent where it really isn't.", "The moments on americium are the spins alone, without the orbital moment. In trivalent americium, the usual kind, the orbital moment cancels the spin, so americium may really have no moment.", "DFT can miss strong correlation in the 5f bands of americium, so the real states at the Fermi level may be quite different.", "r²SCAN can give a metal moments that are too large, or that the real one lacks, and can choose the wrong order."], "caution": "Some of these results are doubtful; see the notes after them.", "values": {"magnetic_order": "antiferromagnetic", "kind_of_order_is_decided_in_this_method": true, "net_moment_μB_per_formula_unit": 0.0, "site_moments_μB": {"Am": [6.4, -6.4], "Sb": [0.09, -0.09]}, "with_spin_orbit": {"sizes_of_spin_moments_μB": {"Am": 6.16}}, "without_it_on_the_same_k_points": {"sizes_of_spin_moments_μB": {"Am": 6.4}}, "list_of_orders": [{"order": "the ground state's order (spins opposed in none of the Am–Am pairs at 4.61 Å and all at 7.29 Å)", "energy_meV_per_magnetic_atom": -25}, {"order": "parallel spins", "energy_meV_per_magnetic_atom": 0}, {"order": "spins opposed in 2/3 of the Am–Am pairs at 4.61 Å and none at 7.29 Å", "energy_meV_per_magnetic_atom": 22}, {"order": "spins opposed in 2/3 of the Am–Am pairs at 4.61 Å and all at 7.29 Å", "energy_meV_per_magnetic_atom": 30}]}, "structure": {"cell": {"a": 4.606, "c": 7.29}, "sites": [["Li", "1a", 0, 0, 0], ["Li", "2d", "1/3", "2/3", 0.147], ["Am", "1b", 0, 0, 0.5], ["Sb", "2d", "1/3", "2/3", 0.7527]], "relaxed_in": "r²SCAN", "starting_structure": "a guess, made by putting other elements into another crystal's structure, with its cell estimated from like compounds, by learned potentials and a fit to DFT's volumes"}, "ground_state": {"method": "r²SCAN", "program": "dft", "energy_above_hull_meV_per_atom": 1}, "notes_on_the_results": {"notes": ["By their coarse meshes of k-points, the list's energies can be several meV off.", "Spins are parallel out to 4.61 Å, and opposed in all of the Am–Am pairs at 7.29 Å and in none at 7.98 Å. The spins form alternating (001) layers, 7.3 Å apart.", "This is the lowest state found from four collinear starts. The list's distances and energies, per Am, are from rougher runs with fewer k-points, on the structure relaxed from parallel spins. With the full k-points, and relaxed only where that promised a gain, this state lies 24 meV per Am below parallel spins. Relaxing this order promised next to no gain, so its structure is the one to which the parallel start relaxed."]}}